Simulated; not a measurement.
{"formula": "Ag3P11", "space_group": "Cm", "property": "Seebeck coefficient against doping and temperature", "of": {"carriers": "electrons"}, "method": {"name": "Boltzmann equation at a constant relaxation time, on HSE06's bands with spin–orbit coupling, as our own script fitted them to its levels and r²SCAN's", "program": "The DFT code and BoltzTraP2 26.3.1", "known_error": "In our tests on 16 doped crystals with gaps under 1 eV in r²SCAN, it missed 66 measured coefficients by 20 μV/K in the median, and nine in ten by under 70."}, "notes": ["BoltzTraP2 interpolated the bands from 486 k-points that symmetry leaves distinct, and misses further points near the edges by about 1 meV.", "Each mass is that of one parabolic band with as many electrons and the same conductivity or Seebeck coefficient.", "The values without an axis are for grains of all orientations side by side. In so low a symmetry the axes are the conductivity's principal ones, which are found anew at each doping and temperature.", "While one sign of carrier conducts, the coefficient depends on how the relaxation time changes with energy, and not on its length. The second set of values has scattering in proportion to the density of states, which in doped crystals missed measurements by more, nearly always falling short, and sometimes had the wrong sign.", "The highest power factor is sought among the dopings of 10¹⁷ to 10²¹ per cm³ that give the coefficient the carriers' own sign, and leave the Fermi level within 0.5 eV of the gap.", "Doping only moves the Fermi level in the static crystal's bands, which is crude at 10²¹ per cm³. Phonon drag and polarons are left out, and whether the crystal can be so doped or so heated isn't calculated."], "structure": {"cell": {"a": 13.049, "b": 7.587, "c": 6.637, "beta": 118.92}, "sites": [["Ag", "2a", 0, 0, 0], ["Ag", "2a", 0.2921, 0, 0.0269], ["Ag", "2a", 0.589, 0, 0.7982], ["P", "2a", 0.0832, 0, 0.7245], ["P", "2a", 0.4917, 0, 0.0485], ["P", "2a", 0.8104, 0, 0.0399], ["P", "4b", 0.0209, 0.2443, 0.5272], ["P", "4b", 0.0802, 0.2713, 0.2622], ["P", "4b", 0.2627, 0.3507, 0.498], ["P", "4b", 0.3333, 0.2775, 0.2676]], "relaxed_in": "r²SCAN", "starting_structure": "a measured one from the Crystallography Open Database"}, "values": {"net_doping_per_cm3": [1e+18, 1e+19, 1e+20, 1e+21], "seebeck_coefficient_microvolt_per_K": {"300 K": [-556, -359, -177, -48], "600 K": [-650, -452, -258, -87], "900 K": [-697, -499, -303, -120]}, "seebeck_coefficient_with_scattering_by_density_of_states_microvolt_per_K": {"300 K": [-488, -292, -116, -21], "600 K": [-588, -390, -200, -53], "900 K": [-640, -446, -251, -80]}, "seebeck_coefficient_by_axis_microvolt_per_K": {"best conducting": {"300 K": [-558, -362, -180, -47], "600 K": [-650, -452, -258, -83], "900 K": [-694, -496, -299, -112]}, "second": {"300 K": [-557, -360, -178, -48], "600 K": [-652, -454, -261, -91], "900 K": [-701, -503, -307, -122]}, "third": {"300 K": [-548, -351, -167, -50], "600 K": [-644, -446, -254, -92], "900 K": [-700, -502, -307, -132]}}, "conductivity_over_relaxation_time_1e18_per_ohm_m_s": {"300 K": [0.049, 0.48, 4.6, 33], "600 K": [0.039, 0.39, 3.8, 29], "900 K": [0.033, 0.33, 3.2, 26]}, "conductivity_over_relaxation_time_by_axis_1e18_per_ohm_m_s": {"best conducting": {"300 K": [0.07, 0.69, 6.6, 49], "600 K": [0.057, 0.57, 5.5, 43], "900 K": [0.047, 0.47, 4.6, 37]}, "second": {"300 K": [0.046, 0.46, 4.4, 31], "600 K": [0.038, 0.38, 3.7, 29], "900 K": [0.032, 0.32, 3.1, 26]}, "third": {"300 K": [0.03, 0.3, 2.8, 18], "600 K": [0.023, 0.23, 2.2, 16], "900 K": [0.019, 0.19, 1.8, 15]}}, "undoped_seebeck_coefficient_microvolt_per_K": {"900 K": 153}, "undoped_seebeck_coefficient_with_scattering_by_density_of_states_microvolt_per_K": {"900 K": 711}, "undoped_seebeck_coefficient_by_axis_microvolt_per_K": {"best conducting": {"900 K": 277}, "second": {"900 K": -100}, "third": {"900 K": 236}}, "undoped_conductivity_over_relaxation_time_1e18_per_ohm_m_s": {"900 K": 0.001}, "undoped_conductivity_over_relaxation_time_by_axis_1e18_per_ohm_m_s": {"best conducting": {"900 K": 0.0015}, "second": {"900 K": 0.00093}, "third": {"900 K": 0.00065}}, "undoped_carriers_of_each_sign_per_cm3": {"900 K": 1.2e+16}, "fermi_level_above_the_conduction_band_bottom_eV": {"300 K": [-0.1, -0.04, 0.03, 0.18], "600 K": [-0.27, -0.15, -0.02, 0.16], "900 K": [-0.45, -0.28, -0.09, 0.14]}, "conductivity_mass_in_electron_masses": {"300 K": [0.58, 0.58, 0.62, 0.86], "600 K": [0.71, 0.72, 0.74, 0.96], "900 K": [0.86, 0.86, 0.88, 1.1]}, "seebeck_mass_in_electron_masses": {"300 K": [1.6, 1.6, 1.7, 1.6], "600 K": [1.7, 1.7, 1.7, 1.5], "900 K": [1.6, 1.6, 1.6, 1.5]}, "highest_power_factor_over_relaxation_time_1e10_W_per_m_K2_s": {"300 K": 15, "600 K": 31, "900 K": 43}, "doping_at_that_power_factor_per_cm3": {"300 K": 2e+20, "600 K": 3e+20, "900 K": 5e+20}, "seebeck_coefficient_at_that_power_factor_microvolt_per_K": {"300 K": -139, "600 K": -165, "900 K": -174}, "gap_of_these_bands_eV": 1.44}, "ground_state": {"method": "r²SCAN", "program": "dft", "energy_above_hull_meV_per_atom": 0, "magnetic_order": "none"}, "notes_on_the_results": {"notes": ["The bands are r²SCAN's, corrected by a fit to HSE06's own levels at 49 k-points. Near the edges the fit misses a point that is left out of it by about 7 meV, on average.", "The bands have a gap of 1.44 eV, against a gap of 0.97 eV in r²SCAN with spin–orbit coupling.", "Within 0.3 eV of their bottom, the conduction bands have minima at a point near k = (0.38, 0.32, −0.38) (4 valleys), at the zone-boundary point k = (1, 0, −0.5) (one valley, with one spin, 0.14 eV higher), at a point near k = (0.5, 0, 0.36) (2 valleys, with one spin, 0.24 eV higher) and at a point near k = (1, 0.13, −0.5) (2 valleys, with one spin, 0.28 eV higher). Here k is in the reciprocal axes of the conventional cell. Valleys with a barrier of under 15 meV between them count as one. Where the coupling parts the spins, a valley that is named for a point may lie beside it.", "The undoped values hang on the gap, and the coefficient above all on the assumption that electrons and holes have the same relaxation time. At 900 K they hold only for a perfect crystal, since a real one's defects can outnumber so few carriers. At 300 and 600 K the gap is too wide for the sums to give them.", "The remaining notes are on the crystal's structure and ground state.", "At its size, the gap in r²SCAN is typically 20 to 40% too narrow, by our tests, and can be under half the real one."]}, "run_times": {"this_property": ["r²SCAN+SOC single point with band energies, 8 runs (14 atoms, 72 k-points): from 22 s (bands at 7 k-points) to 78 s (bands at 118 k-points) on 16 vCPUs (AMD EPYC), summing to 6.8 min.", "Gaussian-process model of a hybrid's correction to the bands, 4 runs: 4 to 5 s each on 4 vCPUs (AMD EPYC), summing to 17 s.", "HSE06+SOC single point with band energies, 3 runs (14 atoms, 16 k-points, light settings): from 4.4 min (bands at 12 k-points) to 5.8 min (bands at 18 k-points) on 16 vCPUs (AMD EPYC), summing to 15 min.", "BoltzTraP2, band interpolation and Boltzmann transport (14 atoms, 18 bands, 486 irreducible k-points): 5 s on 4 vCPUs (AMD EPYC).", "BoltzTraP2, band interpolation and search for valleys (14 atoms, 18 bands, 486 irreducible k-points): 3 s on 4 vCPUs (AMD EPYC).", "Together these used 5.9 vCPU-hours."]}}